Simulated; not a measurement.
{"formula": "KMnNpSe3", "space_group": "P2_1/m", "property": "orbital make-up of the electronic states", "method": {"name": "r²SCAN+rVV10, with Löwdin's projections of the states", "program": "our DFT code", "known_error": "In our tests on 61 crystals, our DFT code and VASP agreed within 0.05 eV on a centre and 1 point on a share nine times in ten, but another choice of orbitals often changes a share by 10 to 60% of itself, and typically moves a centre by 0.1 eV, or by 0.3 for an early metal's d and 0.7 for a metal's p."}, "notes": ["Our DFT code projects the states on free atoms' orbitals, made orthogonal by Löwdin's method, and our own script averages over energy, so counts and shares are approximate.", "A shell's centre is the mean energy of the middle 80% of its filled states, over all its element's atoms, and its marks are the means around their 10% and 90% points. Its count includes its share of the bonds, so a formally empty shell has one too.", "Energies are from the valence-band top, and states are counted down to −12 eV, or −17 for K 3p, Np 6d and Se 4p. A shell may have gaps between its marks, so its centre is a mean and needn't be a level. Weight in a distant band can pull a mark far out, and the centre too.", "In reality the 5f states of Np are much changed by spin–orbit coupling and by correlation, which are left out, so their figures are only a rough guide.", "The shares of the highest filled and the lowest empty state are means over any states that are degenerate with them. Those within 0.3 eV can differ, since a flatter band nearby can outweigh that state.", "The rest of the states lies in shells that aren't named, such as most elements' outer s, or in no orbital, as between the atoms. Most metals' empty p shells aren't projected on, so their neighbours' counts and shares take in part of that weight.", "The d shell of Np is wide enough to take in part of the neighbours' states, so its weight in the filled states can be too high.", "These states are calculated without spin–orbit coupling, which would split Se 4p.", "The remaining notes are on the crystal's structure and ground state.", "A partly filled 5f shell has several states in r²SCAN, and a calculation can end in one that is up to 0.1 eV per atom above the lowest, with another gap and another ranking of the magnetic orders.", "The ground state's moments on neptunium are the spins alone, without the orbital moments that spin–orbit coupling brings. The real moments on neptunium, and their order, may be quite different, or they may vanish.", "r²SCAN puts the filled 5f levels of neptunium too high and the empty ones too low, so the real gap may be much wider than r²SCAN's.", "r²SCAN+rVV10 can choose the wrong magnetic order, or give one to a crystal that really has none."], "structure": {"cell": {"a": 9.01, "b": 4.231, "c": 9.579, "beta": 104.56}, "sites": [["K", "2e", 0.1945, 0.25, 0.2273], ["Mn", "2e", 0.0802, 0.25, 0.5989], ["Np", "2e", 0.6689, 0.25, 0.1474], ["Se", "2e", 0.1083, 0.25, 0.8614], ["Se", "2e", 0.5484, 0.25, 0.8374], ["Se", "2e", 0.7989, 0.25, 0.4741]], "relaxed_in": "r²SCAN+rVV10", "starting_structure": "a calculated one from the Alexandria database"}, "values": {"filled_shells": {"K 3p": {"electrons_per_atom": 6.0, "centre_eV": -14.57, "lower_mark_eV": -14.7, "upper_mark_eV": -14.4}, "Mn 3d": {"electrons_per_atom": 5.4, "centre_eV": -3.68, "lower_mark_eV": -4.9, "upper_mark_eV": -1.8}, "Np 6d": {"electrons_per_atom": 2.0, "centre_eV": null, "lower_mark_eV": null, "upper_mark_eV": -2.0}, "Np 5f": {"electrons_per_atom": 4.2, "centre_eV": -0.87, "lower_mark_eV": -2.1, "upper_mark_eV": -0.5}, "Se 4p": {"electrons_per_atom": 4.8, "centre_eV": -3.2, "lower_mark_eV": -4.8, "upper_mark_eV": -1.9}}, "shares_within_0.3_eV_of_the_valence_band_top_percent": {"Np 5f": 66, "Se 4p": 23, "Np 6d": 5, "Mn 3d": 4, "the rest": 2}, "shares_within_0.3_eV_of_the_conduction_band_bottom_percent": {"Mn 3d": 39, "Np 6d": 38, "Se 4p": 8, "Np 5f": 6, "the rest": 9}, "shares_of_the_highest_filled_state_percent": {"Np 5f": 60, "Se 4p": 27, "Mn 3d": 7, "Np 6d": 4, "the rest": 1}, "shares_of_the_lowest_empty_state_percent": {"Np 6d": 43, "Mn 3d": 37, "Se 4p": 8, "Np 5f": 2, "the rest": 10}}, "ground_state": {"method": "r²SCAN+rVV10", "program": "our DFT code", "energy_above_hull_meV_per_atom": 19, "magnetic_order": "antiferromagnetic"}, "notes_on_the_results": {"notes": ["Part of Np 6d lies far down, among the s bands, which pull its lower mark down to −13.0 eV, and can pull its centre too, which comes out at −4.38 eV, so neither is given as a value.", "The highest energy at which K 3p holds most of the states is −14.48 eV, and the next band begins 0.30 eV above that."]}, "run_times": {"this_property": ["Our DFT code, r²SCAN+rVV10 single point with density of states, 2 runs (24 atoms, 312-point k-mesh for the density of states, spin-polarised): 7.0 min (84 k-points) and 8.1 min (150 k-points) on 16 vCPUs (Intel Xeon)."]}}